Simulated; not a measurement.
{"formula": "YRhAl5", "space_group": "P4/mmm", "property": "optical response and colour of a metal", "method": {"name": "r²SCAN", "program": "dft", "known_error": "In our tests on 21 metals, its reflectance near 633 nm missed the measured one by 4 percentage points in the median, but by 19 to 28 in copper, TiN and AuAl₂, and in an earlier test by 38 in VN."}, "notes": ["The spectrum is that of independent particles, without local fields or spin–orbit coupling. The free electrons' damping isn't calculated, but taken as 0.1 eV. The transitions between bands are smeared by 0.1 eV, and their lifetimes, which would smooth peaks and dips, are left out.", "A reflectance is a flat surface's at normal incidence, and the colour is that of its mirror reflection in daylight. They and ε are means over polarisations. The film is free-standing and has that mean ε, and the sunlight is AM1.5G. The sphere is far smaller than the wavelength, and a value for a range is a mean over photon energy.", "The lowest plasmon is taken as the first energy at which ε₁ rises through zero with an ε₂ under 2, or under 5 if that zero is sharp. The strongest peak of energy loss can lie far higher. Over 8 eV ε₁ often grazes zero, so the plasmon can be many eV wide, and another zero could have counted. Its energy hasn't been tested against measurement."], "structure": {"cell": {"a": 4.271, "c": 6.895}, "sites": [["Y", "1a", 0, 0, 0], ["Rh", "1b", 0, 0, 0.5], ["Al", "1c", 0.5, 0.5, 0], ["Al", "4i", 0, 0.5, 0.3057]], "relaxed_in": "r²SCAN", "starting_structure": "a calculated one, made by putting other elements into a structure from the Materials Project or the Crystallography Open Database and relaxing it with the learned potential PET-OMat"}, "values": {"unscreened_plasma_energy_of_free_electrons_eV": 4.95, "least_unscreened_plasma_energy_over_polarisations_eV": 3.75, "polarisation_of_plasmon_and_onset": "across c", "lowest_plasmon_eV": 15.94, "interband_onset_eV": null, "reflectance_percent": {"450 nm": 50, "550 nm": 53, "633 nm": 54, "650 nm": 54}, "permittivity_at_633_nm": {"ε1": 2.7, "ε2": 22}, "interband_ε2": {"0.5 eV": 29, "0.75 eV": 24, "1 eV": 16, "1.25 eV": 17, "1.5 eV": 20, "2 eV": 22, "3 eV": 16, "5 eV": 11}, "colour_CIELAB": {"L*": 78, "a*": 1, "b*": 3, "C*": 3}, "sunlight_absorbed_by_an_opaque_piece_percent": 44, "daylight_through_a_10_nm_film_percent": 23, "width_of_hyperbolic_range_eV": 0.0, "absorption_of_a_small_sphere_in_water_um2_per_um3": {"400 to 700 nm": 15, "700 to 1350 nm": 6.3}, "mean_interband_ε2_from_800_to_2500_nm": 20}, "ground_state": {"method": "r²SCAN", "program": "dft", "energy_above_hull_meV_per_atom": 26, "magnetic_order": "none"}, "notes_on_the_results": {"notes": ["The free electrons' plasma energy is 4.95 eV (5.5 across c and 3.8 along c). The plasmon is given for light polarised across c, where the crystal conducts best. That polarisation's ε₁ first rises through zero at 1.27 eV, but with an ε₂ of 18 that is too damped to count as a plasmon. The lowest zero that is sharp, or has little loss, is the plasmon at 15.94 eV.", "Up to 8 eV, the mean ε₂ of the transitions between bands has a local peak of 22 at 1.9 eV. For light polarised across c, the ε₂ of the transitions between bands is already over 1 at 0.3 eV, the lowest energy that is looked at, so no onset is given. A clear window, in which it stays under 1 just above the plasmon, is looked for only where the plasmon lies under 5 eV.", "The absorption of a small sphere of it in water has no strong, clear peak between 0.5 and 5 eV, but rises to 48 μm² per μm³ by 5 eV. The sphere's plasmon needs ε₁ near −3.5 and a small ε₂.", "From 1.96 eV to 2.98 eV, ε₁ is negative for one polarisation and positive for another, and that is the widest of several such stretches. But to count as hyperbolic it has to be larger in size than ε₂ in both, and no such range is 0.05 eV wide. Within that stretch it comes nearest at 2.76 eV, where ε is −1.9 + 13i across c and 3.3 + 19i along c."]}, "run_times": {"this_property": ["r²SCAN single point with independent-particle optics (7 atoms, 490 k-points, 245-point k-mesh for the optics, 71 bands, k·p interpolation between the k-points): 32 s on 4 vCPUs (AMD EPYC)."]}}